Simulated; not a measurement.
{"formula": "Sc3HfIr2", "space_group": "Pmc2_1", "property": "orbital make-up of the electronic states", "method": {"name": "r²SCAN, with Löwdin's projections of the states", "program": "our DFT code", "known_error": "In our tests on 61 crystals, our DFT code and VASP agreed within 0.05 eV on a centre and 1 point on a share nine times in ten, but another choice of orbitals often changes a share by 10 to 60% of itself, and typically moves a centre by 0.1 eV, or by 0.3 for an early metal's d and 0.7 for a metal's p."}, "notes": ["Our DFT code projects the states on free atoms' orbitals, made orthogonal by Löwdin's method, and our own script averages over energy, so counts and shares are approximate.", "A shell's centre is the mean energy of the middle 80% of its filled states, over all its element's atoms, and its marks are the means around their 10% and 90% points. Its count includes its share of the bonds, so a formally empty shell has one too.", "Energies are from the Fermi level, and states are counted down to −12 eV, or −17 for Sc 3d and Hf 5d. A shell may have gaps between its marks, so its centre is a mean and needn't be a level. Weight in a distant band can pull a mark far out, and the centre too.", "Densities of states are of both spins, and are converged to about 5%, except beside narrow peaks and in dips. Those at the Fermi level are averaged over about 0.1 eV, so beside a steep edge they take in its tail.", "The rest of the states lies in shells that aren't named, such as most elements' outer s, or in no orbital, as between the atoms. Most metals' empty p shells aren't projected on, so their neighbours' counts and shares take in part of that weight.", "The d shell of Sc is wide enough to take in part of the neighbours' states, so its weight in the filled states and at the Fermi level can be too high.", "These states are calculated without spin–orbit coupling, which would split Hf 5d and Ir 5d."], "values": {"filled_shells": {"Sc 3d": {"electrons_per_atom": 1.8, "centre_eV": -2.0, "lower_mark_eV": -3.8, "upper_mark_eV": -0.1}, "Hf 5d": {"electrons_per_atom": 2.9, "centre_eV": -2.27, "lower_mark_eV": -4.1, "upper_mark_eV": -0.2}, "Ir 5d": {"electrons_per_atom": 8.1, "centre_eV": -2.91, "lower_mark_eV": -3.7, "upper_mark_eV": -2.0}}, "states_at_the_fermi_level_per_eV_per_atom": 0.94, "mean_states_per_eV_per_atom_in_ranges_from_the_fermi_level": {"−1.5 to 0 eV": 0.61, "−0.3 to 0 eV": 1.19, "0 to 0.3 eV": 0.71, "0 to 1.5 eV": 0.74}, "shares_at_the_fermi_level_percent": {"Sc 3d": 53, "Hf 5d": 18, "Ir 5d": 8, "the rest": 20}, "states_at_the_fermi_level_per_eV_per_atom_of_its_element": {"Sc 3d": 1.0, "Hf 5d": 1.04, "Ir 5d": 0.23}}, "structure": {"cell": {"a": 4.368, "b": 8.248, "c": 6.596}, "sites": [["Sc", "2a", 0, 0.0869, 0], ["Sc", "2a", 0, 0.3248, 0.3668], ["Sc", "2b", 0.5, 0.1727, 0.6565], ["Hf", "2b", 0.5, 0.4194, 0.0199], ["Ir", "2a", 0, 0.3544, 0.7746], ["Ir", "2b", 0.5, 0.1581, 0.247]], "relaxed_in": "r²SCAN", "starting_structure": "a calculated one from the Alexandria database"}, "ground_state": {"method": "r²SCAN", "program": "our DFT code", "energy_above_hull_meV_per_atom": 51, "magnetic_order": "none"}, "notes_on_the_results": {"notes": ["Within 1.5 eV of the Fermi level the density of states, per eV and atom and averaged over about 0.1 eV, is highest (1.28) at −0.10 eV. It stays above half of that from −0.47 to +0.72 eV. Within 1.5 eV of the Fermi level it is lowest (0.35) at −0.90 eV."]}, "run_times": {"this_property": ["Our DFT code, r²SCAN single point with density of states (12 atoms, 240 k-points, 1,200-point k-mesh for the density of states): 74 s on 16 vCPUs (AMD EPYC)."]}}